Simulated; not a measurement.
{"formula": "FeV2O6", "space_group": "P2_1/c", "property": "magnetic ground state among collinear orders", "method": {"name": "r²SCAN+U (U = 2.5 eV on Fe and 1 eV on V)", "program": "dft", "known_error": "On oxides and halides with a U in our tests, it told rightly whether a magnet has a net moment or is an antiferromagnet in 158 of 184, missed measured ordered moments by 0.3 μB on average, and gave an order to 10 of 11 that really have none. Its competing phases and elements may have used any of our builds. Put on one zero, their energies agreed within 0.13 meV per atom in nine of ten, but about one magnetic run in fifty ended in another state."}, "notes": ["The moments are spins alone, and a site's is that within a sphere whose radius is about 0.4 of its atom's shortest bond.", "A label such as V1 counts that element's sites, in the structure's order.", "In our tests on oxides, the gap in r²SCAN with a U missed measured ones by 0.5 eV on average, and was about as often too wide as too narrow.", "With a U, an order of the d orbitals can distort a crystal far more than it really does."], "caution": "Some of these results are doubtful; see the notes after them.", "structure": {"cell": {"a": 4.836, "b": 13.451, "c": 5.494, "beta": 91.09}, "sites": [["Fe", "4e", 0.2428, 0.0008, 0.3136], ["V", "4e", 0.2361, 0.6629, 0.3317], ["V", "4e", 0.2731, 0.1642, 0.8213], ["O", "4e", 0.0572, 0.5954, 0.6022], ["O", "4e", 0.0913, 0.2496, 0.6419], ["O", "4e", 0.0985, 0.5796, 0.1215], ["O", "4e", 0.4087, 0.0808, 0.6209], ["O", "4e", 0.4175, 0.7403, 0.619], ["O", "4e", 0.4231, 0.0943, 0.1109]], "relaxed_in": "r²SCAN+U (U = 2.5 eV on Fe and 1 eV on V)", "starting_structure": "a guess, made by putting other elements into a known structure and scaling its cell"}, "values": {"magnetic_order": "antiferromagnetic", "kind_of_order_is_decided_in_this_method": true, "net_moment_μB_per_formula_unit": 0.0, "site_moments_μB": {"Fe": [3.87, -3.87], "V1": [0.7, -0.7], "O3": [0.04, -0.04], "O4": [0.09, -0.09], "O6": [0.12, -0.12], "O1": [0.1, -0.1], "O5": [0.03, -0.03]}, "list_of_orders": [{"order": "the ground state's order (spins opposed in all of the Fe–Fe pairs at 3.13 Å, none at 3.19 Å, none of the Fe–V1 pairs at 3.28 Å, all at 3.58 Å and none of the V1–V1 pairs at 3.59 Å)", "energy_meV_per_magnetic_atom": -30}, {"order": "spins opposed in all of the Fe–Fe pairs at 3.13 Å, none at 3.19 Å, none of the Fe–V1 pairs at 3.28 Å, all at 3.58 Å and all of the V1–V1 pairs at 3.59 Å", "energy_meV_per_magnetic_atom": -26}, {"order": "spins opposed in all of the Fe–Fe pairs at 3.13 Å, all at 3.19 Å, all of the Fe–V1 pairs at 3.28 Å, none at 3.58 Å and half of the V1–V1 pairs at 3.59 Å", "energy_meV_per_magnetic_atom": -24}, {"order": "parallel spins", "energy_meV_per_magnetic_atom": 0}]}, "ground_state": {"method": "r²SCAN+U", "program": "dft", "energy_above_hull_meV_per_atom": 25}, "notes_on_the_results": {"notes": ["By their coarse meshes of k-points, the list's energies can be several meV off.", "The crystal's relaxation began in space group Pbcn with 36 atoms in the primitive cell, and didn't keep that symmetry.", "Another structure of this formula, one from the Materials Project in space group C2/c, lies 10 meV per atom below the crystal.", "Spins are opposed in all of the Fe–Fe pairs at 3.15 Å and in none at 3.19 Å.", "This is the lowest state found from 24 collinear starts. The list's distances and energies, per magnetic atom, are from rougher runs with fewer k-points, on the structure relaxed from parallel spins. With the two compared states relaxed and with the full k-points, this state lies 33 meV per magnetic atom below parallel spins. The list leaves out further states, from −23 up. The atoms that count as magnetic here are all of the Fe and half of the V.", "The electrons with a U may settle in several states, and this is the lowest that a search found in this cell. The orbitals with a U have less symmetry than the starting structure, and the atoms were free to follow. A run that starts from free atoms' orbitals, with high parallel spins, ends instead in a metal. That lies 4 meV per atom above the lowest state that a search of the orbitals finds, with both on a starting guess that a learned potential had relaxed and DFT hadn't."]}}